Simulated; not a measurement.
{"material": "amorphous Ba₀.₉Hf₀.₁O₁.₁ on InAlAs₂", "family": "amorphous insulators on silicon, germanium and other cubic channels", "design": {"channel": "InAlAs2", "host": "Ba", "guest": "Hf", "share": 0.1, "nitrogen": 0}, "what": "one periodic stack of amorphous Ba₀.₉Hf₀.₁O₁.₁ and InAlAs₂(001), with two interfaces", "formula": "Al24Ba53Hf6In24As40O77", "method": "A stack is periodic, with two abrupt interfaces on InAlAs₂(001), and has no native oxide, interlayer, hydrogen or fixed charge. Both of the channel's faces end in Al and In. The insulator has just enough extra anions to take the electrons of the faces' cut bonds. The channel is an unstrained, ordered cell of eight atoms, and not a random alloy. The insulator was melted and quenched between the faces by the learned potential PET-MAD, with every mass set to 25 u, under restraints that keep the channel whole, its back bonds free of anions, the anions apart and the film unpolarised. Then r²SCAN relaxed it for up to about eight steps at one k-point, with the channel's inner planes held, and lined up the two sides by the potentials at their atoms. The insulator's edges are medians over 6 cells of the glass alone, which PET-MAD quenched and r²SCAN relaxed. They are from PBE0 with 1/ε∞ of exact exchange, in one snapshot of PET-MAD's zero-point and 300 K vibrations. The channel's edges are HSE06's at r²SCAN's lattice, with the valence edge raised as spin–orbit coupling raises r²SCAN's. The code is our DFT code, but for the channel's lattice and spin–orbit shift and the glass's ε∞, which are VASP's.", "check_against_measurements": {"summary": "This method failed its check, against internal photoemission from one group on 12 channels and photoemission from seven groups on silicon. Between channels, a change in the insulator's conduction edge over the channel's valence edge was 0.68 eV off (root mean square), where 0.5 was allowed and predicting no change gives 0.70. A change of insulator was 0.69 eV off for electrons, against 0.64, and 0.87 for holes, against 0.92. Without silica, both were about twice as far off as predicting no change. Against internal photoemission, the conduction edges of insulators other than silica lay 0.5 eV too low on silicon, on average, and 0.5 eV too high on germanium. Barriers for holes were 0.7 eV too high on average, and Al₂O₃'s and HfO₂'s on silicon 0.9 to 2.3 eV too high. Nine of the alloy channels weren't compared, SiGe among them. The channel's gap, which the barrier for electrons subtracts, is unchecked, as are the density, the permittivity and the bonds.", "properties": {}}, "caveats": ["The potential feels no long-range field, and it sets where the ions near the interface end up, and so the interface's dipole. Melting eight pairs again in r²SCAN moved their mean barriers by up to 0.7 eV, and the standard errors leave that out.", "A stack has a gap if r²SCAN gives it over 0.3 eV at its one k-point. The others are averaged in, and the mean is unsound if they are the majority.", "By our own rule, a cell is partly crystallised if its cations' strongest Bragg peak is over half a perfect crystal's. Glassy ones have 0.15 to 0.4 of it, and some lie between.", "The hybrid's gaps of these glasses can miss those of real films by about 2 eV either way. Silica's is 9.9 eV against a measured 8.9 (Afanas'ev and Stesmans, 2000)."], "this_stack": {"electron_barrier_ev": 1.266, "hole_barrier_ev": 1.476, "r2scan_gap_at_one_k_point_ev": 1.755}, "mean_of_all_stacks": {"electron_barrier_ev": 1.014, "hole_barrier_ev": 1.727, "percent_with_a_gap": 100.0}, "partly_crystallised": false, "strongest_bragg_peak_of_the_cations": 0.192, "mean_atom_of_the_channel_faces": {"bonds_to_insulator_anions": 1.812, "bonds_to_insulator_cations": 0.062, "bonds_along_the_face": 0.0, "share_with_under_four_bonds": 0.188}, "largest_force_left_ev_angstrom": 0.157, "quench_ps": 13.8, "structure_from_learned_potential": {"lattice_angstrom": [[11.771, 0.0, 0.0], [0.0, 11.771, 0.0], [0.0, 0.0, 40.234]], "sites_fractional": [["Al", 0.0066, 0.0111, 0.3744], ["In", 0.2811, 0.2815, 0.3531], ["Al", 0.0127, 0.5306, 0.365], ["In", 0.246, 0.7343, 0.3662], ["Al", 0.5294, 0.0139, 0.3672], ["In", 0.7319, 0.2416, 0.3679], ["Al", 0.4753, 0.4851, 0.369], ["In", 0.7481, 0.7557, 0.3582], ["As", 0.1054, 0.3792, 0.3294], ["As", 0.3932, 0.1169, 0.3289], ["As", 0.1135, 0.8797, 0.3341], ["As", 0.3922, 0.6268, 0.3295], ["As", 0.6077, 0.3753, 0.3309], ["As", 0.8912, 0.1312, 0.3338], ["As", 0.6119, 0.8813, 0.3257], ["As", 0.8859, 0.6279, 0.326], ["Al", 0.9976, 0.2472, 0.2929], ["In", 0.2456, 0.9962, 0.2935], ["Al", 0.0049, 0.7572, 0.2928], ["In", 0.2525, 0.505, 0.2925], ["Al", 0.5032, 0.2506, 0.2921], ["In", 0.7592, 0.0082, 0.2931], ["Al", 0.4997, 0.7491, 0.2914], ["In", 0.7444, 0.495, 0.2926], ["As", 0.1142, 0.125, 0.256], ["As", 0.3858, 0.375, 0.256], ["As", 0.1142, 0.625, 0.256], ["As", 0.3858, 0.875, 0.256], ["As", 0.6142, 0.125, 0.256], ["As", 0.8858, 0.375, 0.256], ["As", 0.6142, 0.625, 0.256], ["As", 0.8858, 0.875, 0.256], ["Al", 0.0, 0.0, 0.2194], ["In", 0.25, 0.25, 0.2194], ["Al", 0.0, 0.5, 0.2194], ["In", 0.25, 0.75, 0.2194], ["Al", 0.5, 0.0, 0.2194], ["In", 0.75, 0.25, 0.2194], ["Al", 0.5, 0.5, 0.2194], ["In", 0.75, 0.75, 0.2194], ["As", 0.1142, 0.375, 0.1829], ["As", 0.3858, 0.125, 0.1829], ["As", 0.1142, 0.875, 0.1829], ["As", 0.3858, 0.625, 0.1829], ["As", 0.6142, 0.375, 0.1829], ["As", 0.8858, 0.125, 0.1829], ["As", 0.6142, 0.875, 0.1829], ["As", 0.8858, 0.625, 0.1829], ["Al", 0.0, 0.25, 0.1463], ["In", 0.25, 0.0, 0.1463], ["Al", 0.0, 0.75, 0.1463], ["In", 0.25, 0.5, 0.1463], ["Al", 0.5, 0.25, 0.1463], ["In", 0.75, 0.0, 0.1463], ["Al", 0.5, 0.75, 0.1463], ["In", 0.75, 0.5, 0.1463], ["As", 0.1142, 0.125, 0.1097], ["As", 0.3858, 0.375, 0.1097], ["As", 0.1142, 0.625, 0.1097], ["As", 0.3858, 0.875, 0.1097], ["As", 0.6142, 0.125, 0.1097], ["As", 0.8858, 0.375, 0.1097], ["As", 0.6142, 0.625, 0.1097], ["As", 0.8858, 0.875, 0.1097], ["Al", 0.9979, 0.9994, 0.0715], ["In", 0.2596, 0.24, 0.0734], ["Al", 0.9902, 0.5071, 0.0743], ["In", 0.2516, 0.753, 0.0722], ["Al", 0.4992, 0.9976, 0.0735], ["In", 0.7465, 0.2572, 0.0717], ["Al", 0.5038, 0.4983, 0.073], ["In", 0.7552, 0.7479, 0.0714], ["As", 0.1131, 0.3762, 0.0437], ["As", 0.396, 0.1219, 0.0342], ["As", 0.1134, 0.8707, 0.033], ["As", 0.4059, 0.6357, 0.0365], ["As", 0.6117, 0.3806, 0.0335], ["As", 0.8841, 0.1303, 0.0345], ["As", 0.607, 0.8699, 0.038], ["As", 0.8883, 0.6201, 0.0321], ["Al", 0.0279, 0.249, 0.004], ["In", 0.2421, 0.0133, 0.9998], ["Al", 0.0389, 0.7134, 0.9962], ["In", 0.244, 0.5171, 0.0156], ["Al", 0.5097, 0.2466, 0.9943], ["In", 0.7116, 0.0266, 0.0058], ["Al", 0.5245, 0.7468, 0.9918], ["In", 0.7222, 0.5256, 0.9944], ["O", 0.3639, 0.8733, 0.8796], ["O", 0.6526, 0.4317, 0.4786], ["O", 0.138, 0.6331, 0.617], ["O", 0.8906, 0.6425, 0.4829], ["Ba", 0.2843, 0.2193, 0.8002], ["O", 0.7425, 0.7397, 0.4072], ["Ba", 0.3835, 0.6284, 0.4946], ["O", 0.1465, 0.615, 0.9849], ["O", 0.8417, 0.7631, 0.796], ["Hf", 0.0363, 0.7037, 0.8669], ["Ba", 0.8921, 0.559, 0.8031], ["Ba", 0.3132, 0.6871, 0.5785], ["O", 0.5199, 0.3925, 0.8667], ["O", 0.365, 0.3947, 0.3831], ["Ba", 0.6245, 0.1932, 0.8534], ["Ba", 0.7014, 0.589, 0.5161], ["Ba", 0.5487, 0.5426, 0.6665], ["Hf", 0.686, 0.3623, 0.7607], ["Ba", 0.8269, 0.4507, 0.6876], ["O", 0.5742, 0.8735, 0.74], ["O", 0.0775, 0.6739, 0.821], ["O", 0.8227, 0.5193, 0.5637], ["Ba", 0.6249, 0.7321, 0.59], ["O", 0.1672, 0.6433, 0.8917], ["O", 0.731, 0.95, 0.9613], ["Ba", 0.1511, 0.1134, 0.6003], ["O", 0.011, 0.0119, 0.7374], ["Ba", 0.2706, 0.7341, 0.6641], ["O", 0.4416, 0.8253, 0.9657], ["O", 0.2994, 0.7322, 0.4147], ["Hf", 0.4241, 0.9143, 0.8356], ["O", 0.2615, 0.2077, 0.6425], ["Ba", 0.532, 0.9527, 0.5142], ["Hf", 0.5201, 0.4533, 0.8207], ["O", 0.0412, 0.8749, 0.467], ["O", 0.9883, 0.1017, 0.9177], ["O", 0.6709, 0.3594, 0.6522], ["Ba", 0.602, 0.1979, 0.6834], ["O", 0.8522, 0.4027, 0.7566], ["O", 0.994, 0.7434, 0.9568], ["O", 0.4836, 0.935, 0.3999], ["Ba", 0.3621, 0.3739, 0.913], ["Ba", 0.5994, 0.8411, 0.6791], ["O", 0.9013, 0.6134, 0.8777], ["O", 0.3552, 0.9299, 0.6839], ["Ba", 0.7802, 0.906, 0.8452], ["O", 0.1579, 0.09, 0.473], ["O", 0.5038, 0.6546, 0.5442], ["O", 0.9459, 0.4147, 0.6371], ["O", 0.8974, 0.1065, 0.4666], ["Ba", 0.8699, 0.8438, 0.5137], ["Ba", 0.7927, 0.2334, 0.9417], ["Ba", 0.2184, 0.5079, 0.4281], ["Hf", 0.0276, 0.0256, 0.4478], ["O", 0.0151, 0.8711, 0.8683], ["Hf", 0.1167, 0.1631, 0.9418], ["O", 0.1996, 0.6643, 0.5237], ["Ba", 0.7116, 0.0055, 0.4352], ["Ba", 0.9576, 0.7271, 0.4281], ["O", 0.6147, 0.6469, 0.9762], ["O", 0.6006, 0.4321, 0.7244], ["O", 0.7932, 0.0921, 0.8118], ["O", 0.507, 0.6189, 0.8282], ["Ba", 0.3719, 0.8273, 0.7403], ["Ba", 0.7878, 0.3429, 0.5974], ["Ba", 0.9813, 0.2906, 0.4242], ["Ba", 0.22, 0.1035, 0.6957], ["Ba", 0.4193, 0.9768, 0.619], ["O", 0.6266, 0.1098, 0.3808], ["O", 0.7156, 0.207, 0.7387], ["O", 0.2087, 0.0124, 0.9467], ["Ba", 0.0264, 0.5297, 0.5185], ["O", 0.3142, 0.8476, 0.804], ["O", 0.9285, 0.945, 0.4057], ["O", 0.2658, 0.9052, 0.5833], ["O", 0.7302, 0.6461, 0.6618], ["O", 0.095, 0.0879, 0.4016], ["Ba", 0.3011, 0.9493, 0.4311], ["O", 0.3028, 0.2307, 0.7401], ["O", 0.8385, 0.8064, 0.5798], ["O", 0.6145, 0.1545, 0.9796], ["O", 0.5454, 0.5373, 0.4027], ["O", 0.4556, 0.7315, 0.6328], ["O", 0.4073, 0.0788, 0.8336], ["Ba", 0.934, 0.1765, 0.7685], ["Ba", 0.1876, 0.0247, 0.8709], ["Ba", 0.8982, 0.9074, 0.9306], ["O", 0.5824, 0.8919, 0.8214], ["O", 0.7829, 0.3188, 0.8824], ["O", 0.0277, 0.9904, 0.6425], ["Ba", 0.6119, 0.0583, 0.7737], ["O", 0.1177, 0.6209, 0.3771], ["Ba", 0.1957, 0.888, 0.515], ["O", 0.3762, 0.6325, 0.7091], ["Ba", 0.0515, 0.8491, 0.5966], ["O", 0.0069, 0.2933, 0.9627], ["O", 0.201, 0.2368, 0.9062], ["Ba", 0.7494, 0.511, 0.4268], ["O", 0.0826, 0.3857, 0.472], ["O", 0.4297, 0.3101, 0.9643], ["O", 0.1277, 0.2989, 0.561], ["O", 0.6758, 0.491, 0.7981], ["O", 0.7635, 0.2928, 0.4157], ["O", 0.9517, 0.4853, 0.4009], ["O", 0.0267, 0.9837, 0.5479], ["Ba", 0.9234, 0.1766, 0.8607], ["Ba", 0.7721, 0.012, 0.596], ["Ba", 0.5113, 0.3203, 0.4409], ["O", 0.3503, 0.4222, 0.4684], ["Ba", 0.7084, 0.5092, 0.8935], ["O", 0.09, 0.1099, 0.8187], ["Ba", 0.3807, 0.4308, 0.7388], ["O", 0.7888, 0.4597, 0.9508], ["O", 0.3832, 0.8507, 0.4797], ["O", 0.7962, 0.1805, 0.5561], ["Ba", 0.2578, 0.7873, 0.936], ["Ba", 0.5525, 0.987, 0.9326], ["O", 0.7181, 0.0471, 0.8907], ["O", 0.5709, 0.1317, 0.4755], ["Ba", 0.528, 0.7479, 0.4267], ["O", 0.3611, 0.4446, 0.8028], ["Ba", 0.1435, 0.4061, 0.6179], ["Ba", 0.8966, 0.6208, 0.6141], ["Ba", 0.7247, 0.2404, 0.4972], ["Ba", 0.6358, 0.7176, 0.783], ["Ba", 0.8987, 0.9617, 0.6876], ["Ba", 0.0379, 0.889, 0.7919], ["O", 0.6986, 0.0218, 0.6613], ["O", 0.5807, 0.9369, 0.5814], ["O", 0.1372, 0.1563, 0.9939], ["O", 0.6839, 0.8595, 0.4831], ["Ba", 0.9965, 0.5206, 0.9392], ["Ba", 0.2959, 0.6418, 0.8331], ["Ba", 0.2393, 0.283, 0.5003], ["Ba", 0.9853, 0.1719, 0.5278], ["O", 0.5637, 0.297, 0.7929]]}, "structure_after_r2scan": {"lattice_angstrom": [[11.771, 0.0, 0.0], [0.0, 11.771, 0.0], [0.0, 0.0, 40.234]], "sites_fractional": [["Al", 0.004, 0.0045, 0.3736], ["In", 0.276, 0.2782, 0.3531], ["Al", 0.0086, 0.5254, 0.364], ["In", 0.2406, 0.7292, 0.3674], ["Al", 0.5224, 0.0082, 0.3669], ["In", 0.7264, 0.2369, 0.3683], ["Al", 0.4708, 0.4841, 0.3693], ["In", 0.7458, 0.7559, 0.3589], ["As", 0.1038, 0.3771, 0.3283], ["As", 0.3905, 0.1168, 0.3285], ["As", 0.1125, 0.8758, 0.3337], ["As", 0.3891, 0.6268, 0.3297], ["As", 0.6053, 0.374, 0.3312], ["As", 0.8894, 0.1302, 0.3339], ["As", 0.6099, 0.8789, 0.3255], ["As", 0.8832, 0.6289, 0.3258], ["Al", 0.9956, 0.2453, 0.2928], ["In", 0.2441, 0.9949, 0.2937], ["Al", 0.0038, 0.7557, 0.2928], ["In", 0.2518, 0.504, 0.2928], ["Al", 0.5023, 0.25, 0.2923], ["In", 0.7578, 0.0068, 0.2936], ["Al", 0.498, 0.7473, 0.2916], ["In", 0.743, 0.4943, 0.2931], ["As", 0.1142, 0.125, 0.256], ["As", 0.3858, 0.375, 0.256], ["As", 0.1142, 0.625, 0.256], ["As", 0.3858, 0.875, 0.256], ["As", 0.6142, 0.125, 0.256], ["As", 0.8858, 0.375, 0.256], ["As", 0.6142, 0.625, 0.256], ["As", 0.8858, 0.875, 0.256], ["Al", 0.0, 0.0, 0.2194], ["In", 0.25, 0.25, 0.2194], ["Al", 0.0, 0.5, 0.2194], ["In", 0.25, 0.75, 0.2194], ["Al", 0.5, 0.0, 0.2194], ["In", 0.75, 0.25, 0.2194], ["Al", 0.5, 0.5, 0.2194], ["In", 0.75, 0.75, 0.2194], ["As", 0.1142, 0.375, 0.1829], ["As", 0.3858, 0.125, 0.1829], ["As", 0.1142, 0.875, 0.1829], ["As", 0.3858, 0.625, 0.1829], ["As", 0.6142, 0.375, 0.1829], ["As", 0.8858, 0.125, 0.1829], ["As", 0.6142, 0.875, 0.1829], ["As", 0.8858, 0.625, 0.1829], ["Al", 0.0, 0.25, 0.1463], ["In", 0.25, 0.0, 0.1463], ["Al", 0.0, 0.75, 0.1463], ["In", 0.25, 0.5, 0.1463], ["Al", 0.5, 0.25, 0.1463], ["In", 0.75, 0.0, 0.1463], ["Al", 0.5, 0.75, 0.1463], ["In", 0.75, 0.5, 0.1463], ["As", 0.1142, 0.125, 0.1097], ["As", 0.3858, 0.375, 0.1097], ["As", 0.1142, 0.625, 0.1097], ["As", 0.3858, 0.875, 0.1097], ["As", 0.6142, 0.125, 0.1097], ["As", 0.8858, 0.375, 0.1097], ["As", 0.6142, 0.625, 0.1097], ["As", 0.8858, 0.875, 0.1097], ["Al", 0.0008, 0.9979, 0.0721], ["In", 0.261, 0.2387, 0.0732], ["Al", 0.9894, 0.5074, 0.0742], ["In", 0.2512, 0.753, 0.0727], ["Al", 0.4991, 0.9977, 0.073], ["In", 0.7474, 0.2556, 0.072], ["Al", 0.5046, 0.4973, 0.073], ["In", 0.7543, 0.7474, 0.0717], ["As", 0.1124, 0.3746, 0.0444], ["As", 0.3957, 0.1209, 0.0334], ["As", 0.1125, 0.8687, 0.0335], ["As", 0.4056, 0.636, 0.0373], ["As", 0.6131, 0.3789, 0.0339], ["As", 0.8883, 0.1291, 0.0361], ["As", 0.6046, 0.866, 0.0384], ["As", 0.8851, 0.6193, 0.0323], ["Al", 0.0279, 0.2484, 0.0047], ["In", 0.2397, 0.011, 0.9995], ["Al", 0.0352, 0.7128, 0.997], ["In", 0.2404, 0.5198, 0.0175], ["Al", 0.5209, 0.2398, 0.9949], ["In", 0.7229, 0.0169, 0.0078], ["Al", 0.5188, 0.7439, 0.9921], ["In", 0.72, 0.5244, 0.994], ["O", 0.3314, 0.8426, 0.8772], ["O", 0.6394, 0.4245, 0.4773], ["O", 0.1123, 0.6132, 0.6184], ["O", 0.8701, 0.6272, 0.4806], ["Ba", 0.2703, 0.2232, 0.8033], ["O", 0.7366, 0.7336, 0.4075], ["Ba", 0.3687, 0.6187, 0.4956], ["O", 0.1438, 0.6151, 0.9861], ["O", 0.7988, 0.7498, 0.7969], ["Hf", 0.0169, 0.697, 0.8663], ["Ba", 0.8635, 0.5493, 0.8028], ["Ba", 0.2868, 0.6652, 0.5795], ["O", 0.4967, 0.3555, 0.8674], ["O", 0.3599, 0.393, 0.3825], ["Ba", 0.5931, 0.1661, 0.8558], ["Ba", 0.6855, 0.5716, 0.5175], ["Ba", 0.5134, 0.5193, 0.6637], ["Hf", 0.6632, 0.341, 0.7609], ["Ba", 0.7886, 0.4251, 0.686], ["O", 0.5606, 0.8506, 0.7399], ["O", 0.057, 0.6628, 0.8209], ["O", 0.8128, 0.4819, 0.5603], ["Ba", 0.6007, 0.7134, 0.5896], ["O", 0.1397, 0.631, 0.8935], ["O", 0.7329, 0.9357, 0.9637], ["Ba", 0.1297, 0.0873, 0.6012], ["O", 0.9921, 0.0142, 0.7361], ["Ba", 0.2424, 0.7243, 0.6634], ["O", 0.4346, 0.8227, 0.9661], ["O", 0.2905, 0.7271, 0.416], ["Hf", 0.4059, 0.9013, 0.8372], ["O", 0.2065, 0.2072, 0.6459], ["Ba", 0.5205, 0.953, 0.5134], ["Hf", 0.5082, 0.4351, 0.8234], ["O", 0.0296, 0.8625, 0.4663], ["O", 0.9884, 0.1067, 0.9165], ["O", 0.6293, 0.3341, 0.6509], ["Ba", 0.564, 0.1787, 0.6853], ["O", 0.8282, 0.3851, 0.7591], ["O", 0.9916, 0.7421, 0.9574], ["O", 0.4782, 0.9293, 0.3999], ["Ba", 0.3611, 0.3809, 0.9155], ["Ba", 0.5888, 0.8107, 0.6788], ["O", 0.873, 0.6193, 0.8754], ["O", 0.3222, 0.9248, 0.6832], ["Ba", 0.7571, 0.8613, 0.8535], ["O", 0.1442, 0.0766, 0.474], ["O", 0.4809, 0.6197, 0.5466], ["O", 0.905, 0.3858, 0.6362], ["O", 0.8871, 0.092, 0.4654], ["Ba", 0.8489, 0.8291, 0.5105], ["Ba", 0.7903, 0.2352, 0.9411], ["Ba", 0.2086, 0.5002, 0.4284], ["Hf", 0.0182, 0.0131, 0.447], ["O", 0.9955, 0.8642, 0.868], ["Hf", 0.1142, 0.1642, 0.9426], ["O", 0.1803, 0.652, 0.5243], ["Ba", 0.7009, 0.0019, 0.4336], ["Ba", 0.9518, 0.717, 0.4266], ["O", 0.6087, 0.6434, 0.9765], ["O", 0.5697, 0.3988, 0.724], ["O", 0.8199, 0.0343, 0.8092], ["O", 0.5066, 0.5888, 0.8435], ["Ba", 0.3526, 0.8208, 0.7379], ["Ba", 0.7495, 0.316, 0.5958], ["Ba", 0.9737, 0.28, 0.4234], ["Ba", 0.1933, 0.1008, 0.699], ["Ba", 0.4034, 0.9504, 0.6197], ["O", 0.6203, 0.1049, 0.3797], ["O", 0.7007, 0.1899, 0.7371], ["O", 0.1972, 0.0071, 0.9473], ["Ba", 0.0054, 0.5163, 0.517], ["O", 0.3414, 0.8067, 0.8023], ["O", 0.923, 0.935, 0.4035], ["O", 0.2368, 0.882, 0.5865], ["O", 0.699, 0.6138, 0.6576], ["O", 0.0908, 0.079, 0.4016], ["Ba", 0.2958, 0.9414, 0.4327], ["O", 0.2579, 0.2393, 0.743], ["O", 0.8121, 0.7726, 0.5741], ["O", 0.6277, 0.146, 0.9829], ["O", 0.5407, 0.533, 0.4033], ["O", 0.4329, 0.722, 0.6334], ["O", 0.3626, 0.0606, 0.8372], ["Ba", 0.9439, 0.1831, 0.7695], ["Ba", 0.1669, 0.026, 0.8706], ["Ba", 0.9021, 0.9117, 0.9317], ["O", 0.569, 0.9014, 0.8283], ["O", 0.7598, 0.3066, 0.8814], ["O", 0.9664, 0.9835, 0.6337], ["Ba", 0.644, 0.0183, 0.7729], ["O", 0.1104, 0.6175, 0.3775], ["Ba", 0.1783, 0.8759, 0.5162], ["O", 0.3559, 0.6245, 0.7078], ["Ba", 0.0196, 0.8246, 0.5949], ["O", 0.0037, 0.2923, 0.9637], ["O", 0.2075, 0.2396, 0.9101], ["Ba", 0.7451, 0.5042, 0.4272], ["O", 0.0692, 0.3748, 0.4717], ["O", 0.4547, 0.2975, 0.9613], ["O", 0.1177, 0.2651, 0.5608], ["O", 0.6414, 0.4861, 0.7935], ["O", 0.7562, 0.2821, 0.4166], ["O", 0.9467, 0.4744, 0.3991], ["O", 0.0003, 0.9603, 0.5473], ["Ba", 0.8933, 0.1527, 0.859], ["Ba", 0.7549, 0.9874, 0.5935], ["Ba", 0.5, 0.3164, 0.4399], ["O", 0.3377, 0.4143, 0.4686], ["Ba", 0.6881, 0.4986, 0.8932], ["O", 0.078, 0.1367, 0.8216], ["Ba", 0.354, 0.4318, 0.7386], ["O", 0.7832, 0.4584, 0.9502], ["O", 0.3688, 0.8447, 0.4826], ["O", 0.7709, 0.1559, 0.5538], ["Ba", 0.2446, 0.7835, 0.9357], ["Ba", 0.5561, 0.9855, 0.9376], ["O", 0.7169, 0.0308, 0.8925], ["O", 0.5605, 0.1279, 0.4732], ["Ba", 0.5262, 0.7431, 0.4296], ["O", 0.3563, 0.4451, 0.8033], ["Ba", 0.1103, 0.3796, 0.6179], ["Ba", 0.8735, 0.5895, 0.6117], ["Ba", 0.7173, 0.2347, 0.4946], ["Ba", 0.5911, 0.7055, 0.7877], ["Ba", 0.8659, 0.0097, 0.6844], ["Ba", 0.9733, 0.8868, 0.7904], ["O", 0.6624, 0.0018, 0.6601], ["O", 0.5576, 0.9153, 0.579], ["O", 0.137, 0.156, 0.9947], ["O", 0.6594, 0.8489, 0.4794], ["Ba", 0.9909, 0.5218, 0.9392], ["Ba", 0.285, 0.6311, 0.8376], ["Ba", 0.2247, 0.272, 0.5009], ["Ba", 0.9681, 0.1513, 0.5278], ["O", 0.5663, 0.2731, 0.7986]]}, "definitions": "The barrier for holes is the channel's valence edge less the insulator's, and that for electrons is the insulator's conduction edge less the channel's. By our own rule, the glass's valence edge passes over one filled level for every 20 anions, which in oxides usually puts it 0.2 to 0.7 eV under the highest, and with nitrogen can put it further. Its conduction edge passes over up to as many empty levels that are spread over fewer than ten atoms.", "run_times": ["r²SCAN and HSE06 on the channel's crystal in our DFT code (8 atoms): 322 s on 16 vCPUs (Intel Xeon).", "melt, quench and vibrations of the glass with PET-MAD, 6 runs (90 atoms): 1,474 to 1,768 s each on 4 vCPUs (AMD EPYC).", "r²SCAN relaxation of the glass in our DFT code, 6 runs (90 atoms): 145 to 684 s each on 16 vCPUs (AMD EPYC).", "levels of the glass in our DFT code, once with HSE06 and twice with dielectric-dependent PBE0, 6 runs (90 atoms): 370 to 619 s each on 16 vCPUs (AMD EPYC, Intel Xeon).", "melt and quench of the insulator on the channel with PET-MAD, 10 runs (224 atoms): 438 to 1,034 s each on 16 vCPUs (AMD EPYC, Intel Xeon).", "r²SCAN relaxation of the stack in our DFT code, 10 runs (224 atoms): 404 to 676 s each on 16 vCPUs (AMD EPYC, Intel Xeon)."]}